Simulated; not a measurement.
{"defect": "a vacancy of O", "passivant": "2 H", "place": "5.0 Å into the amorphous SiO₂ from interface 1, the Si face, (0001), of 4H-SiC under SiO₂", "stack": "SiO₂ on the polar faces of 4H-SiC", "series": ["the passivants of one O vacancy (at O221, a vacancy of O) in a stack of SiO₂ on the polar faces of 4H-SiC, by the passivant", "2 H at the O vacancy of amorphous SiO₂ in a stack of SiO₂ on the polar faces of 4H-SiC, by its depth at interface 1, the Si face, (0001), of 4H-SiC under SiO₂"], "model": "The clean cell has 282 atoms and is 11.1 × 11.1 Å in the plane. It repeats 15 Å of 4H-SiC and 11 Å of amorphous SiO₂, with no vacuum. In the plane the 4H-SiC has r²SCAN's lattice constant (a = 3.078 Å). The film is one small, fully bonded network of about 2.2 g/cm³, which stands in for the glass. Interface 1 has 11 Si–O bonds to the film, with one C adatom on three Si. Interface 2 has eight C–Si and three C–O bonds to the film. The cell is one of 48 networks that were annealed by switching bonds under a model of springs, with eight H atoms on chosen sorts of site. The learned potential PET-MAD relaxed the lowest, and r²SCAN chose among eight for a low energy, a clean gap, a small field in the channel and a usual density. The cell was aged until 47 anneals and pushes with PET-MAD proposed nothing that r²SCAN put 0.01 eV lower. r²SCAN then relaxed its atoms and its period. A real interface has many local structures, and this is only one.", "method": "Plane-wave PAW DFT in our DFT code, with waves that fade out about a cutoff of 510 eV and end at 561, the one k-point (¼, ¼, ¼) and 0.01 eV of Gaussian smearing. The meta-GGA r²SCAN and the screened hybrid HSE06 each relaxed all the atoms, at a fixed lattice. The learned potential PET-MAD, which knows no charge, relaxed 48 starts of the bare defect and 54 with the passivant, and proposed their forms. Rough neutral single points, and then the relaxed states' orbitals, suggested which charges could be stable with the Fermi level between about -1.8 and 4.5 eV on HSE06's scale below. No charge past ±4 was tried, nor past ±2 in a cell that differs from the clean one only by an O atom or an added H. r²SCAN relaxed the likeliest forms, and any that were built by rule, with the charge +2, +1 or 0 when bare and +4, +3, +2, +1 or 0 with the passivant. In each charge that the bare defect or the passivated one held, it also relaxed any new form among the lowest two that another learned potential found from those forms and 32 or more distortions. For the bare and the passivated defect that search had two rounds, whose starts and forms are counted together, repeats included. The second had more and other distortions, and handed up to twice as many forms to r²SCAN. In the end, in the model of the images, one Gaussian and its dipole were replaced, unless that gave a lower energy, by three Gaussian charges of either sign, at the defect's centre and 4 Å above and below it, which add up to its own and are fitted to the far atoms' potential. The forms were then ranked again. HSE06 relaxed the lowest of them, and further starts. Each charge's lowest state was then solved again with a free spin and a search for lower electronic states. A charge counts only if it stays at the defect, and its periodic images are removed by this study's own solution of Komsa and Pasquarello's model for layered dielectrics. The single points are only of the charges that HSE06 holds. So small a cell can't show a shallow level. A layer's band edges are calculated apart, in the same functional on a k-mesh, and lined up by the potential at its inner atoms. They are the bulk material's, and lack a thin layer's confinement, though a monolayer's are those of the lone sheet. A crystal's have r²SCAN's shift from spin–orbit coupling, which nothing else has, and a glass's lie in the tails of its bands. No energy has vibrations or temperature.", "known_errors": "Against 10 measured activation energies of H₂'s reaction with dangling bonds and of the H's loss, with zero-point terms, HSE06 was 0.35 eV off on average (16% of their size). That missed our marks, but beat predicting no change between like cases. The others' mean misses were: HISS 0.36 eV (17%), r²SCAN 0.39 eV (18%). At the Si and Ge of a channel, its barriers counted from H₂ in the gas were on average 0.33 eV too low (21%), and its energies to free an H atom 0.48 eV too high (18%). Some of the measured barriers count from H₂ dissolved in the oxide, which could move that first error by 0.1 eV (6%) either way. Those are all in Si, SiGe, SiC or SiO₂, and no other material's, passivant's or step's energy was checked. r²SCAN's anharmonic X–H stretches were on average 2.6% from 12 measured ones, some of them on free surfaces. That failed our check, as it did no better between like cases than predicting no change. Against 10 measured levels of dangling bonds at Si and SiC under SiO₂, HSE06 was 0.58 eV off on average (28% of the gap). That failed our check, as it did no better between like cases than predicting no change. On Si its +1/0 levels were on average 0.31 eV too low (28%), and its 0/−1 levels 0.13 eV too high (12%). On SiC those of a C adatom over a second-layer C, which may not be the measured centre, were 2.01 eV too high (62%). On the hollow site, which was tried afterwards, its +1/0 level was 0.43 eV too low (13%), and its 0/−1 level 0.92 eV too high (28%). Against 46 measured levels of main-group defects in bulk crystals, placed in the middle of such stacks' channels, HSE06 gave a value for 43, and was 0.13 eV off on average (7% of the gap). That missed our marks, but beat predicting no change between like cases. Against 24 measured levels of transition metals placed likewise, HSE06 was 0.18 eV off on average (13% of the gap). That passed our check. Against 9 measured levels in insulators, which are less surely assigned, HSE06 gave a value for 7, and was 0.54 eV off on average (8% of the insulator's calculated gap), mostly too low. That missed our marks, but beat predicting no change between like cases. Against 36 measured valence offsets at insulators, HSE06 was 0.73 eV off on average (36% of their size), mostly too low. That missed our marks, but beat predicting no change between like cases. HSE06's isotropic hyperfine couplings were a median of 22% from 9 measured ones. That missed our marks, but beat predicting no change between like cases. This stack's HSE06 barrier for holes from 4H-SiC into amorphous SiO₂, at its (0001) face, is 0.64 eV (23%) under the median of 4 laboratories' measurements, which span 1.1 eV. This stack's HSE06 barrier for electrons from the valence edge of 4H-SiC into amorphous SiO₂, at its (0001) face, is 0.72 eV (12%) under one laboratory's measurement. A 4×4 k-mesh moved r²SCAN's formation energies of seven defects by up to 0.03 eV (about 1%) in a stack on Si that is 12 Å wide, and a Si vacancy's by 0.18 eV (about 5%) in one of 11 Å. The search for forms had one round unless the method says two, and it can miss a lower one, above all in a glass. After one round, a harder search put some charge over 0.1 eV lower in r²SCAN in 18 of 70 random defects, by 0.55 eV on average (19% of those formation energies) and up to 1.3. After two, a third round did so in 8 of 50 others, by 0.47 eV on average (23% of those formation energies) and up to 1.0. A state with fewer than two unpaired electrons had our DFT code's light search for lower electronic states, and its standard one lowered none of 180 such states. In 139 defects, VASP's r²SCAN levels on the same structures differed by 0.02 eV on average (0.8% of the first layer's HSE06 gap). In 73 cases drawn at random, a wider search from another seed found a passivated form over 0.1 eV lower in r²SCAN for 21, by up to 3.44 eV (74% of its binding energy). In 69 cases, VASP's r²SCAN binding energy on the same structures differed by 0.03 eV on average (0.5%).", "notes": ["In HSE06's charge +4 the passivant has left the vacancy's neighbours, and bonds only to O251 and O267. That charge's energies and levels are those of the open vacancy with the passivant beside it.", "In HSE06's charge +3 the passivant has left the vacancy's neighbours, and bonds only to O251 and O267. That charge's energies and levels are those of the open vacancy with the passivant beside it.", "In HSE06's charge +2 the passivant has left the vacancy's neighbours, and bonds only to O190 and O265. That charge's energies and levels are those of the open vacancy with the passivant beside it.", "In HSE06's charge +1 the passivant has left the vacancy's neighbours, and bonds only to O190 and O265. That charge's energies and levels are those of the open vacancy with the passivant beside it.", "The lone interstitial: In HSE06's charge +1 it brings the new bond O270–H283. In HSE06's charge −1 it brings the new bond Si202–H283.", "At a level outside the gap of 4H-SiC, one of the two charges would in time give its carrier to those bands. It stays at the defect here, since this thin cell's gap is wider or its own atoms hold it.", "Bare: The defect may have further levels in its own layer's wider gap, since a charge whose orbital lies in the bands of 4H-SiC can't be kept on it here.", "With the passivant: The defect may have further levels in its own layer's wider gap, since a charge whose orbital lies in the bands of 4H-SiC can't be kept on it here."], "conventions": "Edges, levels and orbitals count from each functional's own valence edge of 4H-SiC, where that layer comes nearest to the bare defect, though a lone interstitial inside that layer counts from the edge at its own place. A built-in field makes that edge vary with depth, which moves any energy that changes the charge. A binding energy is what it takes to remove the passivant, and a reaction energy is negative where passivation gives energy off. An energy at an edge or at mid-gap has the Fermi level there in 4H-SiC, and each defect in its lowest held charge. Atoms keep their numbers in the clean stack, added ones follow those, and z runs across the layers. Each near atom is at its periodic image nearest the defect, so a bond may cross the cell's edge. An IAO charge is an atom's charge in our DFT code's intrinsic atomic orbitals.", "band_edges_eV": {"HSE06": {"4H-SiC": {"valence": 0.0, "conduction": 3.13}, "amorphous SiO₂": {"valence": -2.37, "conduction": 5.11}}, "HISS": {"4H-SiC": {"valence": 0.0, "conduction": 3.67}, "amorphous SiO₂": {"valence": -2.71, "conduction": 5.83}}, "TASK": {"4H-SiC": {"valence": 0.0, "conduction": 2.96}, "amorphous SiO₂": {"valence": -2.18, "conduction": 6.31}}, "r²SCAN": {"4H-SiC": {"valence": 0.0, "conduction": 2.6}, "amorphous SiO₂": {"valence": -1.93, "conduction": 4.43}}, "G₀W₀ from HSE06, in the bulk crystal, on HSE06's scale, with no like correction to the defect's levels": {"known_error": "G₀W₀'s edges aren't shown to be better than the hybrids'. It has no vertex terms or vibrations, its gap of Si is 1.41 eV, or 26% over the 1.12 measured at room temperature, and a start from r²SCAN made seven crystals' gaps 6 to 15% narrower.", "4H-SiC": {"valence": -0.68, "conduction": 3.01}}}, "binding_energy_eV": {"against 2 free H atoms": {"with both in charge +2": {"HSE06": 5.65, "HISS": 5.45, "r²SCAN": 5.65}, "with both in charge +1": {"HSE06": 4.49, "HISS": 4.47, "r²SCAN": 4.42}, "with both in charge 0": {"HSE06": 6.0, "HISS": 6.33, "r²SCAN": 6.14}, "at the valence edge": {"HSE06": 6.0, "HISS": 5.55, "r²SCAN": 6.14}, "at mid-gap": {"HSE06": 6.0, "HISS": 6.33, "r²SCAN": 6.14}, "at the conduction edge": {"HSE06": 6.0, "HISS": 6.33, "r²SCAN": 6.14}}, "against 2 separate atoms of interstitial H, as found at one place 4.1 Å into the amorphous SiO₂": {"at the valence edge, where HSE06 gives that the charge +1": {"HSE06": 0.46, "r²SCAN": 1.42}, "at mid-gap, where HSE06 gives that the charge +1": {"HSE06": 3.59, "r²SCAN": 4.02}, "at the conduction edge, where HSE06 gives that the charge −1": {"HSE06": 3.71, "r²SCAN": 3.77}}}, "reaction_energy_at_mid-gap_eV": {"exchanging atoms with H₂ molecules": {"HSE06": -1.47, "HISS": -1.81, "r²SCAN": -1.47}}, "effect on the gap of 4H-SiC": {"bare, it is neutral across the gap; with the passivant, it is neutral across the gap": ["HSE06", "TASK", "r²SCAN"], "bare, it has a deep level in the gap; with the passivant, it is neutral across the gap": ["HISS"]}, "lowest_held_charges_as_the_Fermi_level_rises_through_that_gap": {"bare": {"HSE06": ["0"], "HISS": ["+2", "0"], "TASK": ["0"], "r²SCAN": ["0"]}, "passivated": {"HSE06": ["0"], "HISS": ["0"], "TASK": ["0"], "r²SCAN": ["0"]}}, "charge_transition_levels_eV": {"bare": {"+2/+1, which are never the lowest together in HSE06": {"HSE06": 0.59, "HISS": 1.04, "TASK": -0.62, "r²SCAN": 0.04}, "+2/0": {"HSE06": -0.02, "HISS": 0.39, "TASK": -0.85, "r²SCAN": -0.46}, "+1/0, which are never the lowest together in HSE06": {"HSE06": -0.63, "HISS": -0.26, "TASK": -1.08, "r²SCAN": -0.96}}, "passivated": {"+4/+3, which are never the lowest together in HSE06": {"HSE06": -0.38, "HISS": -0.03, "TASK": -0.71, "r²SCAN": -0.93}, "+4/+2": {"HSE06": -1.76, "HISS": -1.37, "TASK": -2.52, "r²SCAN": -2.21}, "+3/+2, which are never the lowest together in HSE06": {"HSE06": -3.15, "HISS": -2.71, "TASK": -4.34, "r²SCAN": -3.48}, "+2/+1, which are never the lowest together in HSE06": {"HSE06": 1.75, "HISS": 2.02, "TASK": 1.62, "r²SCAN": 1.28}, "+2/0": {"HSE06": -0.2, "HISS": -0.05, "TASK": -0.88, "r²SCAN": -0.7}, "+1/0, which are never the lowest together in HSE06": {"HSE06": -2.14, "HISS": -2.12, "TASK": -3.38, "r²SCAN": -2.68}}}, "agreement_of_the_functionals": {"spread_of_the_binding_energy_at_mid-gap": "0.33 eV, or 6% of HSE06's binding energy", "all_give_the_reaction_with_the_elements_one_sign": true}, "bare_at_mid-gap_in_HSE06": [{"charge": "0", "net_spin_moment_mu_B": 0, "atoms": [{"atom": "Si217", "bonds_angstrom": {"O236": 1.648, "O239": 1.658, "O267": 1.668, "Si202": 2.594}, "bond_angles_degrees": [97.0, 99.4, 106.0, 115.8, 116.6, 122.7], "iao_charge": 1.39, "iao_charge_in_the_clean_stack": 1.85}, {"atom": "Si202", "bonds_angstrom": {"O268": 1.623, "O243": 1.641, "O265": 1.645, "Si217": 2.594}, "bond_angles_degrees": [102.7, 104.2, 104.4, 108.3, 116.6, 119.3], "iao_charge": 1.43, "iao_charge_in_the_clean_stack": 1.87}], "distances_across_the_defect_angstrom": {"Si217–Si202": 2.59}, "new_bonds_angstrom": {"Si202–Si217": 2.59}, "largest_move_of_a_host_atom_angstrom": {"within 5 Å": 0.36, "beyond": 0.17}, "localised_orbitals": [{"eV": -1.71, "spin": "both", "filling": 1.0, "share_on_the_near_atoms": 0.61, "largest_shares": {"Si217": 0.17, "Si202": 0.16, "O268": 0.05, "O239": 0.05}}], "included_correction_for_periodic_images_eV": 0.0}], "passivated_in_HSE06": [{"charge": "+4", "net_spin_moment_mu_B": 0, "atoms": [{"atom": "H283", "bonds_angstrom": {"O251": 0.976}, "iao_charge": 0.43}, {"atom": "H284", "bonds_angstrom": {"O267": 0.976}, "iao_charge": 0.46}, {"atom": "Si217", "bonds_angstrom": {"O236": 1.56, "O239": 1.613, "O267": 1.725, "O232": 1.767}, "bond_angles_degrees": [101.4, 104.7, 106.9, 112.5, 113.2, 118.2], "iao_charge": 1.82, "iao_charge_in_the_clean_stack": 1.85}, {"atom": "Si202", "bonds_angstrom": {"O268": 1.539, "O265": 1.542, "O243": 1.57}, "bond_angles_degrees": [117.2, 118.7, 124.0], "iao_charge": 1.93, "iao_charge_in_the_clean_stack": 1.87}], "distances_across_the_defect_angstrom": {"Si217–Si202": 5.3}, "new_bonds_angstrom": {"Si217–O232": 1.77, "O251–H283": 0.98, "O267–H284": 0.98}, "largest_move_of_a_host_atom_angstrom": {"within 5 Å": 1.48, "beyond": 0.43}, "localised_orbitals": [{"eV": 1.2, "spin": "both", "filling": 0.0, "share_on_the_near_atoms": 0.73, "largest_shares": {"Si202": 0.42, "O265": 0.11, "O268": 0.11, "O243": 0.1}}, {"eV": 2.0, "spin": "both", "filling": 0.0, "share_on_the_near_atoms": 0.77, "largest_shares": {"Si202": 0.45, "O265": 0.11, "O268": 0.11, "O243": 0.1}}], "included_correction_for_periodic_images_eV": 3.37}, {"charge": "+3", "net_spin_moment_mu_B": 1, "atoms": [{"atom": "H283", "bonds_angstrom": {"O251": 0.996}, "iao_charge": 0.43}, {"atom": "H284", "bonds_angstrom": {"O267": 0.979}, "iao_charge": 0.47}, {"atom": "Si217", "bonds_angstrom": {"O236": 1.561, "O239": 1.607, "O267": 1.735, "O232": 1.77}, "bond_angles_degrees": [101.3, 104.9, 106.5, 113.1, 113.6, 117.6], "iao_charge": 1.82, "iao_charge_in_the_clean_stack": 1.85}, {"atom": "Si202", "bonds_angstrom": {"O268": 1.619, "O265": 1.623, "O243": 1.669}, "bond_angles_degrees": [105.4, 105.7, 111.9], "iao_charge": 1.39, "iao_charge_in_the_clean_stack": 1.87}], "distances_across_the_defect_angstrom": {"Si217–Si202": 5.82}, "new_bonds_angstrom": {"Si217–O232": 1.77, "O251–H283": 1.0, "O267–H284": 0.98}, "largest_move_of_a_host_atom_angstrom": {"within 5 Å": 1.49, "beyond": 0.42}, "hirshfeld_spins": {"Si202": 0.65}, "hyperfine_couplings_MHz": [{"atom": "Si202", "isotope": "Si-29", "isotropic": -1167.8, "principal_values": [-1286.0, -1109.0, -1108.4]}, {"atom": "O268", "isotope": "O-17", "isotropic": -57.6, "principal_values": [-82.2, -45.9, -44.6]}, {"atom": "O265", "isotope": "O-17", "isotropic": -57.4, "principal_values": [-81.6, -45.8, -44.8]}, {"atom": "O243", "isotope": "O-17", "isotropic": -47.3, "principal_values": [-67.9, -37.3, -36.8]}], "localised_orbitals": [{"eV": -1.31, "spin": "up", "filling": 1.0, "share_on_the_near_atoms": 0.77, "largest_shares": {"Si202": 0.56, "O268": 0.09, "O265": 0.09}}, {"eV": 2.03, "spin": "down", "filling": 0.0, "share_on_the_near_atoms": 0.75, "largest_shares": {"Si202": 0.54, "O268": 0.08}}], "included_correction_for_periodic_images_eV": 2.0}, {"charge": "+2", "net_spin_moment_mu_B": 0, "atoms": [{"atom": "H283", "bonds_angstrom": {"O190": 0.97}, "iao_charge": 0.41}, {"atom": "H284", "bonds_angstrom": {"O265": 0.989}, "iao_charge": 0.42}, {"atom": "Si217", "bonds_angstrom": {"O236": 1.619, "O239": 1.633, "O267": 1.664, "Si202": 2.591}, "bond_angles_degrees": [94.8, 101.3, 109.9, 114.1, 118.2, 119.6], "iao_charge": 1.48, "iao_charge_in_the_clean_stack": 1.85}, {"atom": "Si202", "bonds_angstrom": {"O268": 1.595, "O243": 1.608, "O265": 1.889, "Si217": 2.591}, "bond_angles_degrees": [95.4, 96.0, 107.8, 108.1, 121.5, 124.4], "iao_charge": 1.35, "iao_charge_in_the_clean_stack": 1.87}, {"atom": "O190", "bonds_angstrom": {"H283": 0.97, "Si200": 1.644}, "bond_angles_degrees": [110.4], "iao_charge": -0.81, "iao_charge_in_the_clean_stack": -0.85}, {"atom": "H191", "bonds_angstrom": {"O279": 1.02}, "iao_charge": 0.41, "iao_charge_in_the_clean_stack": 0.4}], "distances_across_the_defect_angstrom": {"Si217–Si202": 2.59}, "new_bonds_angstrom": {"O190–H283": 0.97, "H191–O279": 1.02, "Si202–Si217": 2.59, "O265–H284": 0.99}, "broken_bonds_angstrom": {"O190–H191": 1.51}, "largest_move_of_a_host_atom_angstrom": {"within 5 Å": 0.77, "beyond": 0.14}, "localised_orbitals": [{"eV": 2.78, "spin": "both", "filling": 0.0, "share_on_the_near_atoms": 0.91, "largest_shares": {"Si202": 0.35, "Si217": 0.22, "O265": 0.1, "O236": 0.07}}], "included_correction_for_periodic_images_eV": 0.87}, {"charge": "+1", "net_spin_moment_mu_B": 1, "atoms": [{"atom": "H283", "bonds_angstrom": {"O190": 0.968}, "iao_charge": 0.41}, {"atom": "H284", "bonds_angstrom": {"O265": 0.97}, "iao_charge": 0.39}, {"atom": "Si217", "bonds_angstrom": {"O236": 1.623, "O239": 1.647, "O267": 1.702, "Si202": 2.427}, "bond_angles_degrees": [94.0, 99.0, 108.4, 110.5, 113.1, 132.2], "iao_charge": 1.35, "iao_charge_in_the_clean_stack": 1.85}, {"atom": "Si202", "bonds_angstrom": {"O268": 1.631, "O243": 1.644, "Si217": 2.427}, "bond_angles_degrees": [101.2, 111.9, 121.5], "iao_charge": 0.98, "iao_charge_in_the_clean_stack": 1.87}, {"atom": "O190", "bonds_angstrom": {"H283": 0.968, "Si200": 1.649}, "bond_angles_degrees": [112.5], "iao_charge": -0.81, "iao_charge_in_the_clean_stack": -0.85}, {"atom": "H191", "bonds_angstrom": {"O279": 1.019}, "iao_charge": 0.41, "iao_charge_in_the_clean_stack": 0.4}, {"atom": "O265", "bonds_angstrom": {"H284": 0.97, "Si192": 1.624}, "bond_angles_degrees": [117.2], "iao_charge": -0.83, "iao_charge_in_the_clean_stack": -0.92}], "distances_across_the_defect_angstrom": {"Si217–Si202": 2.43}, "new_bonds_angstrom": {"O190–H283": 0.97, "H191–O279": 1.02, "Si202–Si217": 2.43, "O265–H284": 0.97}, "broken_bonds_angstrom": {"O190–H191": 1.57, "Si202–O265": 2.59}, "largest_move_of_a_host_atom_angstrom": {"within 5 Å": 0.75, "beyond": 0.2}, "hirshfeld_spins": {"Si202": 0.54, "Si217": 0.2}, "hyperfine_couplings_MHz": [{"atom": "Si202", "isotope": "Si-29", "isotropic": -818.4, "principal_values": [-936.2, -764.2, -754.8]}, {"atom": "Si217", "isotope": "Si-29", "isotropic": -416.4, "principal_values": [-453.2, -400.4, -395.6]}, {"atom": "O265", "isotope": "O-17", "isotropic": -71.6, "principal_values": [-84.0, -65.5, -65.4]}, {"atom": "O236", "isotope": "O-17", "isotropic": -48.1, "principal_values": [-57.1, -44.0, -43.3]}], "localised_orbitals": [{"eV": 1.02, "spin": "up", "filling": 1.0, "share_on_the_near_atoms": 0.92, "largest_shares": {"Si202": 0.48, "Si217": 0.2}}, {"eV": 3.62, "spin": "down", "filling": 0.0, "share_on_the_near_atoms": 0.6, "largest_shares": {"Si202": 0.31, "Si217": 0.13}}], "included_correction_for_periodic_images_eV": 0.2}, {"charge": "0", "net_spin_moment_mu_B": 0, "atoms": [{"atom": "H283", "bonds_angstrom": {"Si217": 1.455}, "iao_charge": -0.16}, {"atom": "H284", "bonds_angstrom": {"Si202": 1.462}, "iao_charge": -0.19}, {"atom": "Si217", "bonds_angstrom": {"H283": 1.455, "O236": 1.613, "O239": 1.642, "O267": 1.648}, "bond_angles_degrees": [104.3, 106.8, 108.6, 109.2, 111.7, 116.2], "iao_charge": 1.59, "iao_charge_in_the_clean_stack": 1.85}, {"atom": "Si202", "bonds_angstrom": {"H284": 1.462, "O268": 1.608, "O265": 1.616, "O243": 1.632}, "bond_angles_degrees": [104.4, 107.2, 110.1, 111.2, 111.5, 112.3], "iao_charge": 1.59, "iao_charge_in_the_clean_stack": 1.87}], "distances_across_the_defect_angstrom": {"Si217–Si202": 4.46}, "new_bonds_angstrom": {"Si202–H284": 1.46, "Si217–H283": 1.45}, "largest_move_of_a_host_atom_angstrom": {"within 5 Å": 1.21, "beyond": 0.1}, "included_correction_for_periodic_images_eV": 0.0, "near_atoms_angstrom": {"O268": [-1.01, -0.91, -0.31], "Si202": [-0.99, -0.17, 1.12], "H283": [1.15, 0.26, -1.07], "O243": [0.46, -0.55, 1.75], "O265": [-1.16, 1.42, 0.97], "Si207": [-1.78, -1.54, -1.56], "H284": [-2.1, -0.73, 1.9], "Si217": [2.43, 0.73, -1.61], "Si208": [1.05, -1.93, 2.34], "O229": [-1.45, -0.6, -2.82], "O239": [3.37, 1.1, -0.32], "O245": [-3.38, -1.41, -1.37], "O267": [2.14, 1.94, -2.68], "O261": [-0.25, -2.84, 2.76], "O190": [-0.62, 3.07, -2.5], "O236": [3.15, -0.42, -2.49], "O282": [-1.51, 0.82, 3.91], "O240": [-3.39, 2.63, 1.75], "Si204": [-2.92, 0.12, 4.38], "O262": [-3.56, -1.31, 3.86], "O233": [-4.05, 1.09, 3.78]}}], "hydrogen's_vibrations_in_r²SCAN": {"charge": "0", "stretches_with_only_that_bond's_atoms_moving_per_cm": [{"bond": "Si202–H284", "length_angstrom": 1.461, "with_H": {"harmonic": 2339, "anharmonic_fundamental": 2278}, "with_D": {"harmonic": 1683, "anharmonic_fundamental": 1651}}], "harmonic_modes_of_its_H_with_all_other_atoms_held_per_cm": [793, 810, 859, 933, 2304, 2349], "their_zero_point_energy_eV": {"H": 0.499, "D": 0.353}}, "higher_forms_with_the_passivant": {"charge +4": {"r²SCAN": [{"eV_higher": 0.87, "net_spin_moment_mu_B": 0, "new_bonds_angstrom": {"Si217–O232": 1.71, "O239–H284": 0.98, "O267–H283": 0.98}}]}, "charge +2": {"r²SCAN": [{"eV_higher": 0.63, "net_spin_moment_mu_B": 0, "new_bonds_angstrom": {"Si202–Si217": 2.59, "O265–H284": 1.0, "O267–H283": 1.05}}, {"eV_higher": 0.81, "net_spin_moment_mu_B": 0, "new_bonds_angstrom": {"Si202–Si217": 2.56, "O267–H284": 1.04, "O268–H283": 0.98}}, {"eV_higher": 1.0, "net_spin_moment_mu_B": 0, "new_bonds_angstrom": {"Si202–Si217": 2.63, "O239–H284": 0.99, "O243–H283": 1.0}}, {"eV_higher": 1.33, "net_spin_moment_mu_B": 0, "new_bonds_angstrom": {"Si202–Si217": 2.57, "O243–H284": 1.0, "O265–H283": 0.99}}, {"eV_higher": 3.38, "net_spin_moment_mu_B": 0, "new_bonds_angstrom": {"Si217–O232": 1.78, "O243–H283": 0.98, "O267–H284": 0.98}}]}, "charge 0": {"r²SCAN": [{"eV_higher": 0.03, "net_spin_moment_mu_B": 0, "new_bonds_angstrom": {"Si202–H283": 1.46, "Si217–H284": 1.46}}, {"eV_higher": 0.71, "net_spin_moment_mu_B": 0, "new_bonds_angstrom": {"Si202–H284": 1.46, "Si217–H283": 1.46}}, {"eV_higher": 0.89, "net_spin_moment_mu_B": 0, "new_bonds_angstrom": {"Si202–H283": 1.46, "Si217–H284": 1.46}}, {"eV_higher": 5.28, "net_spin_moment_mu_B": 0, "new_bonds_angstrom": {"O190–H283": 0.97, "H191–O279": 1.03, "Si202–Si217": 2.46, "O265–H284": 0.97}, "broken_bonds_angstrom": {"O190–H191": 1.58, "Si202–O265": 2.8}}]}}, "run_times": ["r²SCAN relaxation in our DFT code, 42 runs (281 to 283 atoms): 48 to 1,413 s each on 16 vCPUs (AMD EPYC, Intel Xeon).", "search of the defect's forms with the learned potential PET-MAD, 6 runs (281 to 283 atoms): 302 to 861 s each on 16 vCPUs (AMD EPYC, Intel Xeon).", "r²SCAN single point with a search for lower states in our DFT code, 7 runs (281 to 283 atoms): 94 to 458 s each on 16 vCPUs (AMD EPYC, Intel Xeon).", "r²SCAN rough single points on the proposed forms in our DFT code, 10 runs (281 to 283 atoms): 23 to 134 s each on 16 vCPUs (AMD EPYC, AMD EPYC 9755, Intel Xeon).", "relaxations with a learned potential, and not DFT, 16 runs (281 to 283 atoms): 5 to 17 s each on one shared H100.", "HSE06 relaxation in our DFT code (282 atoms): 221 s on 16 vCPUs (AMD EPYC).", "HSE06 single point with a search for lower states in our DFT code, 7 runs (281 to 283 atoms): 27 to 42 s each on one H200.", "HSE06 relaxation in our DFT code, 6 runs (281 to 283 atoms): 13 to 24 s each on one H200.", "r²SCAN relaxation in our DFT code, 24 runs (282 to 283 atoms): 10 to 24 s each on one H100.", "r²SCAN single point with a search for lower states in our DFT code, 5 runs (283 atoms): 10 to 13 s each on one H100.", "HSE06 relaxation in our DFT code, 5 runs (283 atoms): 15 to 27 s each on one H100.", "HSE06 single point with a search for lower states in our DFT code, 5 runs (283 atoms): 30 to 37 s each on one H100.", "HISS single point with a search for lower states in our DFT code, 4 runs (281 to 282 atoms): 47 to 69 s each on one H200.", "TASK single point with a search for lower states in our DFT code, 4 runs (281 to 282 atoms): 84 to 153 s each on 16 vCPUs (AMD EPYC).", "HISS single point with a search for lower states in our DFT code, 5 runs (283 atoms): 44 to 66 s each on one H100.", "TASK single point with a search for lower states in our DFT code, 5 runs (283 atoms): 13 to 17 s each on one H100.", "r²SCAN displacements of hydrogen in our DFT code (283 atoms): 683 s on 16 vCPUs (AMD EPYC 9755)."]}